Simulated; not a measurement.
{"formula": "AuGaS2", "space_group": "Cc", "property": "Raman spectrum", "method": {"name": "harmonic modes at Γ, from force constants, Born charges and Raman tensors by perturbation theory in r²SCAN, with Placzek's formula for a powder's areas at 532 nm and 300 K, off resonance", "program": "The DFT code, with our own scripts for the modes, their symmetries and their areas", "known_error": "In our tests on 40 insulators, half of 110 measured Raman lines were met within 1.4%, and nine in ten within 7%; the line of largest area was the one that is measured strongest in 8 of 10 crystals (whose spectra we took from memory), and no efficiency was set against a measured one."}, "notes": ["Strongest means of largest area. Widths aren't calculated, and a narrow line may stand taller.", "Only a few kinds of bond are examined in naming a mode's motion, so it may also stretch others.", "Polar modes are given at their transverse frequencies, with only the Raman area that is scattered within about 15 cm⁻¹ of those. Their longitudinal and oblique waves scatter at other frequencies, and are left out of the lines, the total and the shares.", "Stability away from Γ wasn't calculated.", "The values leave out spin–orbit coupling.", "The remaining notes are on the crystal's structure and ground state.", "The gap in r²SCAN is typically 20 to 30% too narrow, by our tests.", "With spin–orbit coupling a gap in r²SCAN is usually too narrow, so it needn't be nearer the real one than the gap without."], "caution": "Some of these results are doubtful; see the notes after them.", "structure": {"cell": {"a": 8.648, "b": 8.611, "c": 6.265, "beta": 131.18}, "sites": [["Au", "4a", 0, 0.0125, 0], ["Ga", "4a", 0.0865, 0.3797, 0.4597], ["S", "4a", 0.1691, 0.38, 0.1793], ["S", "4a", 0.2568, 0.1706, 0.7707]], "relaxed_in": "r²SCAN", "starting_structure": "a calculated one from the Alexandria database"}, "values": {"lines_allowed_by_symmetry": 21, "strongest_line_cm-1": 204, "strongest_line_percent_of_area": 48, "strongest_line_efficiency_1e-9_per_cm_per_sr": 2400, "total_efficiency_1e-9_per_cm_per_sr": 5000, "lines": [{"frequency_cm-1": 58, "symmetry": "A″", "area_percent_of_strongest": 15, "kinetic_energy_and_motion": "Au 95%"}, {"frequency_cm-1": 62, "symmetry": "A′", "area_percent_of_strongest": 20, "kinetic_energy_and_motion": "Au 73%, Ga 17%"}, {"frequency_cm-1": 70, "symmetry": "A″", "area_percent_of_strongest": "<1", "kinetic_energy_and_motion": "Au 88%"}, {"frequency_cm-1": 75, "symmetry": "A′", "area_percent_of_strongest": 7, "kinetic_energy_and_motion": "Au 59%, Ga 29%"}, {"frequency_cm-1": 91, "symmetry": "A″", "area_percent_of_strongest": 5, "kinetic_energy_and_motion": "Ga 36%, Au 34%, S 29%"}, {"frequency_cm-1": 111, "symmetry": "A′", "area_percent_of_strongest": "<1", "kinetic_energy_and_motion": "Ga 56%, Au 26%, S 17%"}, {"frequency_cm-1": 131, "symmetry": "A″", "area_percent_of_strongest": "<1", "kinetic_energy_and_motion": "Ga 57%, S 41%"}, {"frequency_cm-1": 135, "symmetry": "A′", "area_percent_of_strongest": 10, "kinetic_energy_and_motion": "Ga 69%, S 29%"}, {"frequency_cm-1": 146, "symmetry": "A″", "area_percent_of_strongest": 3, "kinetic_energy_and_motion": "Ga 75%, S 25%"}, {"frequency_cm-1": 204, "symmetry": "A′", "area_percent_of_strongest": 100, "kinetic_energy_and_motion": "S 85%"}, {"frequency_cm-1": 228, "symmetry": "A″", "area_percent_of_strongest": "<1", "kinetic_energy_and_motion": "S 56%, Ga 39%"}, {"frequency_cm-1": 276, "symmetry": "A′", "area_percent_of_strongest": 4, "kinetic_energy_and_motion": "S 86%; stretches Au–S"}, {"frequency_cm-1": 291, "symmetry": "A″", "area_percent_of_strongest": 2, "kinetic_energy_and_motion": "S 77%, Ga 19%; stretches Ga–S and Au–S"}, {"frequency_cm-1": 301, "symmetry": "A′", "area_percent_of_strongest": 21, "kinetic_energy_and_motion": "S 68%, Ga 26%; stretches Ga–S"}, {"frequency_cm-1": 316, "symmetry": "A″", "area_percent_of_strongest": 5, "kinetic_energy_and_motion": "S 75%, Ga 19%; stretches Au–S and Ga–S"}, {"frequency_cm-1": 325, "symmetry": "A″", "area_percent_of_strongest": 2, "kinetic_energy_and_motion": "S 91%; stretches Ga–S"}, {"frequency_cm-1": 337, "symmetry": "A′", "area_percent_of_strongest": 1, "kinetic_energy_and_motion": "S 86%; stretches Ga–S"}, {"frequency_cm-1": 345, "symmetry": "A′", "area_percent_of_strongest": 6, "kinetic_energy_and_motion": "S 82%, Ga 15%; stretches Ga–S"}, {"frequency_cm-1": 350, "symmetry": "A″", "area_percent_of_strongest": 2, "kinetic_energy_and_motion": "S 87%; stretches Ga–S"}, {"frequency_cm-1": 369, "symmetry": "A′", "area_percent_of_strongest": 2, "kinetic_energy_and_motion": "S 85%; stretches Ga–S and Au–S"}, {"frequency_cm-1": 400, "symmetry": "A″", "area_percent_of_strongest": "<1", "kinetic_energy_and_motion": "S 89%; stretches Ga–S and Au–S"}], "optical_modes_by_where_symmetry_allows_them": {"Raman and infrared": "10A′ + 11A″"}, "mean_electronic_permittivity": 6.87}, "ground_state": {"method": "r²SCAN", "program": "dft", "energy_above_hull_meV_per_atom": 34, "magnetic_order": "none"}, "notes_on_the_results": {"notes": ["In the vibration at 204 cm⁻¹, with the largest move of an atom taken as 0.1 Å, the first-order changes of length include +0.01 to +0.05 Å for Ga–S (2.29 to 2.33 Å long, and changing most at 2.33) and +0.01 to +0.03 Å for Au–S (2.31 to 2.35 Å long, and changing most at 2.31).", "For the three strongest lines, the sites with at least 15% of the kinetic energy are: S2 (57%) and S1 (29%) in the A′ line at 204 cm⁻¹; S1 (57%) and Ga (26%) in the A′ line at 301 cm⁻¹; Au (73%) and Ga (17%) in the A′ line at 62 cm⁻¹. An element's sites are numbered in the structure's order.", "With a least direct gap of only 2.09 eV in r²SCAN, the Raman strengths are rough, and in our test a gap of 1.2 eV gave ZnO the wrong strongest line. They grow fast as a gap narrows, so any error in the gap shows in them, and a laser of 2.33 eV that is near the real gap, or above it, gives other strengths, by resonance.", "The remaining notes are on the crystal's structure and ground state.", "Learned potentials relaxed some other structures of this formula and put them higher, and DFT didn't calculate them, so one may still be lower."]}, "run_times": {"this_property": ["r²SCAN DFPT Γ-point phonons, permittivity and Born charges with their ground state (8 atoms, 100 k-points, further k-points of its own for the field's response): 90 s on 16 vCPUs (Intel Xeon).", "r²SCAN DFPT Raman tensors and χ⁽²⁾ with their ground state (8 atoms, 4×4×4 k-mesh, 6×6×6 k-mesh for the density and further k-points of its own for the field's response): 2.1 min on 16 vCPUs (AMD EPYC).", "Together these used 57 vCPU-minutes."]}}